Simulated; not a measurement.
{"formula": "BaGa2AlGe", "space_group": "Imm2", "property": "plasma frequency and Fermi velocity", "method": {"name": "r²SCAN", "program": "The DFT code and BoltzTraP2 26.3.1", "known_error": "In our tests on 28 metals, its plasma frequencies missed the measured ones by 13% in the median and were mostly too high, most of all in the magnets Fe and FeSn, at 1.7 and 2.6 times the measured."}, "notes": ["BoltzTraP2 interpolated the bands from 724 irreducible k-points. The sums over the Fermi surface are at 300 K, without spin–orbit coupling. The plasma frequency is Drude's, unscreened. All electrons are taken to have one mean free path λ, which isn't calculated. Correlations that make electrons heavier are left out."], "structure": {"cell": {"a": 4.572, "b": 4.726, "c": 10.524}, "sites": [["Ba", "2a", 0, 0, 0], ["Ga", "2a", 0, 0, 0.3694], ["Ga", "2b", 0, 0.5, 0.7467], ["Al", "2b", 0, 0.5, 0.249], ["Ge", "2a", 0, 0, 0.6206]], "relaxed_in": "r²SCAN", "starting_structure": "a calculated one from the Alexandria database"}, "values": {"plasma_frequency_eV": 4.32, "rms_fermi_velocity_1e5_m_per_s": 7.91, "resistivity_times_mean_free_path_1e-16_ohm_m2": 22.7, "lowest_plasma_frequency_eV": 2.24, "highest_plasma_frequency_eV": 5.4, "resistivity_times_mean_free_path_along_best_axis_1e-16_ohm_m2": 15.6, "resistivity_times_mean_free_path_along_worst_axis_1e-16_ohm_m2": 57.4}, "ground_state": {"method": "r²SCAN", "program": "dft", "energy_above_hull_meV_per_atom": 84, "magnetic_order": "none"}, "notes_on_the_results": {"notes": ["The plasma frequency is 5.40 eV along b, 4.66 along a and 2.24 along c, with a root mean square of 4.32. On their own k-mesh, these sums have 0.26 states per eV and atom at the Fermi level.", "The resistivity times λ is 15.6 × 10⁻¹⁶ Ω m² along b, 19.8 along a and 57.4 along c, with a harmonic mean of 22.7."]}, "run_times": {"this_property": ["r²SCAN single point with band energies, 4 runs (5 atoms, 432 k-points): from 18 s (bands at 110 k-points) to 33 s (bands at 320 k-points) on 4 vCPUs (AMD EPYC), summing to 1.8 min.", "r²SCAN single point with band energies (5 atoms, 432 k-points, bands at 724 k-points): 12 s on 16 vCPUs (AMD EPYC).", "BoltzTraP2, band interpolation and Boltzmann transport, 3 runs (5 atoms, 4 bands): from 8 s (308 irreducible k-points) to 10 s (110 irreducible k-points) on 4 vCPUs (AMD EPYC), summing to 27 s.", "Together these used 12 vCPU-minutes."]}}